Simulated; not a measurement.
{"formula": "Sr2AlVO5", "space_group": "Ima2", "property": "infrared spectrum", "method": {"name": "r²SCAN+U (U = 1 eV on V), from the harmonic vibrations at Γ and the Born charges, with those charges from Berry phases, and with the electronic permittivity in HSE06", "program": "dft", "known_error": "In our tests of r²SCAN on 200 measured infrared and Raman lines of 41 crystals, half of the frequencies were within 1.6% and nine in ten within 7%, soft ones worst, but no intensity was compared with a measurement; none of those tests was on a magnet."}, "notes": ["In our tests HSE06's electronic permittivity was 5% below the measured one in MnO, and 7 to 25% below PBEsol+U's in four oxides.", "By symmetry, the optical modes are 12A2, seen in Raman spectra alone; and 13A1 + 12B1 + 14B2, seen in both Raman and infrared spectra.", "Only a few kinds of bond are examined in naming a mode's motion, so it may also stretch others.", "The lines are at their harmonic, transverse frequencies. Stability away from Γ wasn't calculated. Intensities are areas, averaged over directions and for a mole of the formula as it's written. A relative one has the largest as 100, and is null where symmetry forbids the line. Brackets give the direction of the field that is absorbed. Only the main shares of the kinetic energy are given.", "The remaining notes are on the crystal's structure and ground state.", "In our tests on oxides, the gap in r²SCAN with a U missed measured ones by 0.5 eV on average, and was about as often too wide as too narrow.", "r²SCAN+U can choose the wrong magnetic order, or give one to a crystal that really has none."], "caution": "Some of these results are doubtful; see the notes after them.", "structure": {"cell": {"a": 14.97, "b": 5.721, "c": 5.501}, "sites": [["Sr", "8c", 0.1136, 0.0183, 0], ["Al", "4b", 0.25, 0.5737, 0.023], ["V", "4a", 0, 0, 0.4948], ["O", "4b", 0.25, 0.6802, 0.3263], ["O", "8c", 0.0098, 0.7481, 0.2478], ["O", "8c", 0.1461, 0.0606, 0.4833]], "relaxed_in": "r²SCAN+U (U = 1 eV on V)", "starting_structure": "a guess, made by putting other elements into another crystal's structure, and relaxing or resizing it with learned potentials"}, "values": {"infrared_active_lines": 39, "strongest_line_cm-1": 316, "its_intensity_km_per_mol": 1252, "total_intensity_km_per_mol": 7531, "highest_polar_longitudinal_frequency_cm-1": 878, "lines": [{"frequency_cm-1": 102, "symmetry": "B1 (∥ a)", "relative_intensity": 0, "raman_active": true, "kinetic_energy": "Sr 96%"}, {"frequency_cm-1": 106, "symmetry": "A1 (∥ c)", "relative_intensity": 2, "raman_active": true, "kinetic_energy": "Sr 50%, O 39%"}, {"frequency_cm-1": 120, "symmetry": "A2", "relative_intensity": null, "raman_active": true, "kinetic_energy": "Sr 94%"}, {"frequency_cm-1": 123, "symmetry": "B2 (∥ b)", "relative_intensity": 0, "raman_active": true, "kinetic_energy": "Sr 96%"}, {"frequency_cm-1": 127, "symmetry": "A2", "relative_intensity": null, "raman_active": true, "kinetic_energy": "Sr 93%"}, {"frequency_cm-1": 146, "symmetry": "B2 (∥ b)", "relative_intensity": 0, "raman_active": true, "kinetic_energy": "Sr 92%"}, {"frequency_cm-1": 151, "symmetry": "A1 (∥ c)", "relative_intensity": 19, "raman_active": true, "kinetic_energy": "Sr 43%, O 43%"}, {"frequency_cm-1": 152, "symmetry": "B1 (∥ a)", "relative_intensity": 0, "raman_active": true, "kinetic_energy": "Sr 91%"}, {"frequency_cm-1": 155, "symmetry": "A2", "relative_intensity": null, "raman_active": true, "kinetic_energy": "Sr 86%"}, {"frequency_cm-1": 186, "symmetry": "A1 (∥ c)", "relative_intensity": 3, "raman_active": true, "kinetic_energy": "Sr 74%, O 21%"}, {"frequency_cm-1": 194, "symmetry": "B1 (∥ a)", "relative_intensity": 5, "raman_active": true, "kinetic_energy": "V 42%, Sr 38%, O 19%"}, {"frequency_cm-1": 205, "symmetry": "B2 (∥ b)", "relative_intensity": 12, "raman_active": true, "kinetic_energy": "V 43%, Sr 37%, O 21%"}, {"frequency_cm-1": 215, "symmetry": "B1 (∥ a)", "relative_intensity": 2, "raman_active": true, "kinetic_energy": "O 95%"}, {"frequency_cm-1": 217, "symmetry": "A1 (∥ c)", "relative_intensity": 1, "raman_active": true, "kinetic_energy": "Sr 36%, O 29%, V 24%"}, {"frequency_cm-1": 217, "symmetry": "A2", "relative_intensity": null, "raman_active": true, "kinetic_energy": "O 79%"}, {"frequency_cm-1": 221, "symmetry": "B2 (∥ b)", "relative_intensity": 4, "raman_active": true, "kinetic_energy": "O 66%, Al 20%"}, {"frequency_cm-1": 226, "symmetry": "B1 (∥ a)", "relative_intensity": 10, "raman_active": true, "kinetic_energy": "O 83%"}, {"frequency_cm-1": 227, "symmetry": "B2 (∥ b)", "relative_intensity": 0, "raman_active": true, "kinetic_energy": "O 65%, Al 16%"}, {"frequency_cm-1": 244, "symmetry": "A1 (∥ c)", "relative_intensity": 3, "raman_active": true, "kinetic_energy": "O 50%, Sr 40%"}, {"frequency_cm-1": 244, "symmetry": "B1 (∥ a)", "relative_intensity": 21, "raman_active": true, "kinetic_energy": "O 60%, Al 19%"}, {"frequency_cm-1": 246, "symmetry": "A2", "relative_intensity": null, "raman_active": true, "kinetic_energy": "O 78%"}, {"frequency_cm-1": 260, "symmetry": "B2 (∥ b)", "relative_intensity": 11, "raman_active": true, "kinetic_energy": "V 88%"}, {"frequency_cm-1": 281, "symmetry": "B1 (∥ a)", "relative_intensity": 0, "raman_active": true, "kinetic_energy": "O 93%"}, {"frequency_cm-1": 296, "symmetry": "A1 (∥ c)", "relative_intensity": 0, "raman_active": true, "kinetic_energy": "O 95%"}, {"frequency_cm-1": 316, "symmetry": "B2 (∥ b)", "relative_intensity": 100, "raman_active": true, "kinetic_energy": "O 65%, V 34%"}, {"frequency_cm-1": 317, "symmetry": "A1 (∥ c)", "relative_intensity": 81, "raman_active": true, "kinetic_energy": "O 60%, V 39%"}, {"frequency_cm-1": 322, "symmetry": "B2 (∥ b)", "relative_intensity": 0, "raman_active": true, "kinetic_energy": "O 97%"}, {"frequency_cm-1": 331, "symmetry": "A2", "relative_intensity": null, "raman_active": true, "kinetic_energy": "O 99%"}, {"frequency_cm-1": 346, "symmetry": "A1 (∥ c)", "relative_intensity": 11, "raman_active": true, "kinetic_energy": "O 80%, Al 17%"}, {"frequency_cm-1": 356, "symmetry": "B2 (∥ b)", "relative_intensity": 15, "raman_active": true, "kinetic_energy": "O 90%"}, {"frequency_cm-1": 370, "symmetry": "A2", "relative_intensity": null, "raman_active": true, "kinetic_energy": "O 48%, V 40%"}, {"frequency_cm-1": 384, "symmetry": "A2", "relative_intensity": null, "raman_active": true, "kinetic_energy": "O 61%, Al 29%"}, {"frequency_cm-1": 389, "symmetry": "B1 (∥ a)", "relative_intensity": 2, "raman_active": true, "kinetic_energy": "V 82%"}, {"frequency_cm-1": 403, "symmetry": "B1 (∥ a)", "relative_intensity": 44, "raman_active": true, "kinetic_energy": "O 73%"}, {"frequency_cm-1": 410, "symmetry": "A2", "relative_intensity": null, "raman_active": true, "kinetic_energy": "O 57%, V 40%"}, {"frequency_cm-1": 414, "symmetry": "A1 (∥ c)", "relative_intensity": 23, "raman_active": true, "kinetic_energy": "O 71%, Al 28%"}, {"frequency_cm-1": 442, "symmetry": "B2 (∥ b)", "relative_intensity": 6, "raman_active": true, "kinetic_energy": "O 71%, Al 27%"}, {"frequency_cm-1": 482, "symmetry": "B1 (∥ a)", "relative_intensity": 0, "raman_active": true, "kinetic_energy": "O 100%"}, {"frequency_cm-1": 489, "symmetry": "A1 (∥ c)", "relative_intensity": 1, "raman_active": true, "kinetic_energy": "Al 55%, O 43%"}, {"frequency_cm-1": 492, "symmetry": "A1 (∥ c)", "relative_intensity": 44, "raman_active": true, "kinetic_energy": "O 88%"}, {"frequency_cm-1": 493, "symmetry": "A2", "relative_intensity": null, "raman_active": true, "kinetic_energy": "O 100%"}, {"frequency_cm-1": 502, "symmetry": "B1 (∥ a)", "relative_intensity": 0, "raman_active": true, "kinetic_energy": "O 84%"}, {"frequency_cm-1": 538, "symmetry": "B2 (∥ b)", "relative_intensity": 44, "raman_active": true, "kinetic_energy": "O 97%"}, {"frequency_cm-1": 579, "symmetry": "B2 (∥ b)", "relative_intensity": 5, "raman_active": true, "kinetic_energy": "Al 84%, O 16%", "motion": "stretches Al–O"}, {"frequency_cm-1": 690, "symmetry": "B2 (∥ b)", "relative_intensity": 20, "raman_active": true, "kinetic_energy": "O 82%, Al 18%", "motion": "stretches Al–O"}, {"frequency_cm-1": 705, "symmetry": "A2", "relative_intensity": null, "raman_active": true, "kinetic_energy": "O 93%"}, {"frequency_cm-1": 755, "symmetry": "A1 (∥ c)", "relative_intensity": 0, "raman_active": true, "kinetic_energy": "O 79%, Al 20%", "motion": "stretches Al–O"}, {"frequency_cm-1": 793, "symmetry": "B1 (∥ a)", "relative_intensity": 71, "raman_active": true, "kinetic_energy": "O 54%, Al 46%", "motion": "stretches Al–O"}, {"frequency_cm-1": 799, "symmetry": "A2", "relative_intensity": null, "raman_active": true, "kinetic_energy": "O 63%, Al 37%", "motion": "stretches Al–O"}, {"frequency_cm-1": 799, "symmetry": "A1 (∥ c)", "relative_intensity": 30, "raman_active": true, "kinetic_energy": "O 77%, Al 23%", "motion": "stretches Al–O"}, {"frequency_cm-1": 840, "symmetry": "B2 (∥ b)", "relative_intensity": 11, "raman_active": true, "kinetic_energy": "O 89%", "motion": "stretches Al–O"}]}, "ground_state": {"method": "r²SCAN+U", "program": "dft", "energy_above_hull_meV_per_atom": 0, "magnetic_order": "antiferromagnetic"}, "notes_on_the_results": {"notes": ["The second strongest line, at 317 cm⁻¹, is 81% as strong as the strongest, so a small error could make them change places.", "The Born charges, as means over directions and each element's atoms, are 2.45 for Sr, 2.59 for Al, 3.92 for V and −2.28 for O. A line's dipole needn't follow from the mean Born charges, since their principal values run from 2.49 to 4.79 for V and from −4.24 to −1.41 for O."]}, "run_times": {"this_property": ["r²SCAN+U finite-difference Γ-point phonons with their ground state (18 atoms, 120 k-points, spin-polarised): 14 min on 16 vCPUs (AMD EPYC).", "r²SCAN+U single point with Berry-phase polarisation, 30 runs (18 atoms, 7×7×7 k-mesh, spin-polarised): 27 s to 2.4 min each on 16 vCPUs, summing to 37 min.", "HSE06 single point (18 atoms, 32 k-points, spin-polarised): 2.9 min on 16 vCPUs (AMD EPYC).", "HSE06 DFPT permittivity and Born charges with their ground state (18 atoms, 32 k-points, further k-points of its own for the field's response, spin-polarised): 10 min on 32 vCPUs (Intel Xeon).", "Together these used 20 vCPU-hours."]}}